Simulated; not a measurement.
{"series": "Mn on C's site in different crystals", "what_changes": "the host, in order of its band gap", "about": "These values are gathered from the members' own records, and the series may have further members that aren't given here. A pair of members is compared in the methods that have both. The methods disagree on it if two put it in opposite orders, each by more than any stated margin, and it's otherwise too close to tell if one is within that margin. Signs are counted likewise. A percentage is null where the mean size is within the margin. Agreement between methods doesn't show that they're right.", "quantities": [{"quantity": "the donor level, at which it stops being positive, in eV below the conduction-band bottom", "methods_and_checks": ["Each member is one guest atom in a supercell at one k-point, corrected for the cell's size, and usually by a larger cell in r²SCAN, which in narrow gaps has four. With VASP its structures were searched for in PBEsol and relaxed in r²SCAN, with rVV10 where that is named. The hybrids HSE06 and DD-RSH-CAM, in our DFT code, start mainly from those and from each other's, and r²SCAN's levels are set against HSE06's band edges, so the three aren't independent. Spin–orbit coupling is left out. Where an element has several sites, members may be on different ones. A value that isn't settled is left out, and the members' own records have further doubts. On 104 measured levels r²SCAN was 14% of the gap off on average, which passed our mark. It missed on 3d metals on a site and in Ge. On 105 measured levels HSE06 was 13% of the gap off on average, which passed our mark. It missed on 3d metals on a site, on interstitials and in Ge. On 98 measured levels DD-RSH-CAM was 16% of the gap off on average, which passed our mark. It missed on 3d metals on a site, on interstitials, in Ge, on single acceptors, on interstitial hydrogen and on 3d metals. The tests of the method as it's run here weren't blind: the calculation, and our rules for which values count, were refined after results on those cases had been seen, though nothing was fitted to them. In earlier blind tests against measurement, all three passed our mark on hydrogen and missed it on single donors, and r²SCAN passed it on 3d metals and missed it on single acceptors. A level in the gap is never negative, so the tally of signs says nothing here."], "members": [{"member": "SiC (F-43m)", "note": "It isn't settled in DD-RSH-CAM.", "r²SCAN": 0.16, "HSE06": 0.12}, {"member": "SiC (P6_3mc)", "r²SCAN": 1.08, "HSE06": 1.07, "DD-RSH-CAM": 0.64}, {"member": "C (Fd-3m)", "r²SCAN": 3.7, "HSE06": 3.92, "DD-RSH-CAM": 3.73}, {"member": "Si2CN4 (Aea2)", "r²SCAN": 4.13, "HSE06": 4.48, "DD-RSH-CAM": 5.39}], "agreement": {"margin": 0.05, "all methods": {"on_each_member's_sign": {"agree": 4, "disagree": 0}, "on_each_pair's_order": {"agree": 6, "disagree": 0}}, "HSE06 against r²SCAN": {"on_each_member's_sign": {"agree": 4, "disagree": 0}, "on_each_pair's_order": {"agree": 6, "disagree": 0}, "mean_difference": 0.13, "mean_absolute_difference_as_percent_of_the_mean_size": 6.8, "mean_absolute_difference_in_changes_between_members_as_percent_of_their_mean_size": 9.6}, "DD-RSH-CAM against r²SCAN": {"on_each_member's_sign": {"agree": 3, "disagree": 0}, "on_each_pair's_order": {"agree": 3, "disagree": 0}, "mean_difference": 0.283, "mean_absolute_difference_as_percent_of_the_mean_size": 19.4, "mean_absolute_difference_in_changes_between_members_as_percent_of_their_mean_size": 55.7}}}, {"quantity": "the acceptor level, at which it turns negative, in eV above the valence-band top", "methods_and_checks": ["Each member is one guest atom in a supercell at one k-point, corrected for the cell's size, and usually by a larger cell in r²SCAN, which in narrow gaps has four. With VASP its structures were searched for in PBEsol and relaxed in r²SCAN, with rVV10 where that is named. The hybrids HSE06 and DD-RSH-CAM, in our DFT code, start mainly from those and from each other's, and r²SCAN's levels are set against HSE06's band edges, so the three aren't independent. Spin–orbit coupling is left out. Where an element has several sites, members may be on different ones. A value that isn't settled is left out, and the members' own records have further doubts. On 104 measured levels r²SCAN was 14% of the gap off on average, which passed our mark. It missed on 3d metals on a site and in Ge. On 105 measured levels HSE06 was 13% of the gap off on average, which passed our mark. It missed on 3d metals on a site, on interstitials and in Ge. On 98 measured levels DD-RSH-CAM was 16% of the gap off on average, which passed our mark. It missed on 3d metals on a site, on interstitials, in Ge, on single acceptors, on interstitial hydrogen and on 3d metals. The tests of the method as it's run here weren't blind: the calculation, and our rules for which values count, were refined after results on those cases had been seen, though nothing was fitted to them. In earlier blind tests against measurement, all three passed our mark on hydrogen and missed it on single donors, and r²SCAN passed it on 3d metals and missed it on single acceptors. A level in the gap is never negative, so the tally of signs says nothing here."], "members": [{"member": "SiC (F-43m)", "note": "None was found in HSE06. None is counted, though there may be one, in r²SCAN and DD-RSH-CAM."}, {"member": "SiC (P6_3mc)", "r²SCAN": 2.68, "HSE06": 2.73, "DD-RSH-CAM": 3.33}, {"member": "C (Fd-3m)", "r²SCAN": 3.13, "HSE06": 3.1, "DD-RSH-CAM": 3.27}, {"member": "Si2CN4 (Aea2)", "r²SCAN": 3.17, "HSE06": 2.96, "DD-RSH-CAM": 4.39}], "agreement": {"margin": 0.05, "all methods": {"on_each_member's_sign": {"agree": 3, "disagree": 0}, "on_each_pair's_order": {"agree": 1, "disagree": 2}}, "HSE06 against r²SCAN": {"on_each_member's_sign": {"agree": 3, "disagree": 0}, "on_each_pair's_order": {"agree": 2, "disagree": 0, "too_close_to_tell": 1}, "mean_difference": -0.0633, "mean_absolute_difference_as_percent_of_the_mean_size": 3.2, "mean_absolute_difference_in_changes_between_members_as_percent_of_their_mean_size": 53.1}, "DD-RSH-CAM against r²SCAN": {"on_each_member's_sign": {"agree": 3, "disagree": 0}, "on_each_pair's_order": {"agree": 1, "disagree": 1, "too_close_to_tell": 1}, "mean_difference": 0.67, "mean_absolute_difference_as_percent_of_the_mean_size": 22.4, "mean_absolute_difference_in_changes_between_members_as_percent_of_their_mean_size": 220.4}}}, {"quantity": "formation energy from the elements at 0 K, with the Fermi level in mid-gap, in eV", "methods_and_checks": ["The guest comes from its element at 0 K, and any atom that it replaces returns to its own, so no compound limits their chemical potentials. The Fermi level is in the middle of HSE06's gap, and each method has its own lowest charge there. The elements have r²SCAN's structures and magnetic orders in each method, but for weak moments and moves worth under 0.05 eV, and any change that r²SCAN found in a larger supercell is added in each. Unless it's noted otherwise, the r²SCAN and rev-vdW-DF2 values are VASP's, shifted by our DFT code's difference from it on single points in r²SCAN. The HSE06 value comes from the same code and supercells as its levels, with no dispersion forces. The rev-vdW-DF2 value comes from single points in VASP on r²SCAN's structures and spins, at each charge within 0.5 eV of the lowest in r²SCAN. HSE06's and rev-vdW-DF2's formation energies haven't been checked against measurements."], "members": [{"member": "SiC (F-43m)", "note": "HSE06's value rests on elemental Mn, and a hybrid is poorly suited to a magnetic metal.", "r²SCAN": 4.71, "HSE06": 4.89, "rev-vdW-DF2": 4.64}, {"member": "SiC (P6_3mc)", "note": "HSE06's value rests on elemental Mn, and a hybrid is poorly suited to a magnetic metal.", "r²SCAN": 5.58, "HSE06": 5.88, "rev-vdW-DF2": 5.27}, {"member": "C (Fd-3m)", "note": "HSE06's value rests on elemental Mn, and a hybrid is poorly suited to a magnetic metal.", "r²SCAN": 7.05, "HSE06": 7.49, "rev-vdW-DF2": 7.0}, {"member": "Si2CN4 (Aea2)", "note": "HSE06's value rests on elemental Mn, and a hybrid is poorly suited to a magnetic metal.", "r²SCAN": 2.81, "HSE06": 3.02, "rev-vdW-DF2": 2.81}], "agreement": {"margin": 0.1, "all methods": {"on_each_member's_sign": {"agree": 4, "disagree": 0}, "on_each_pair's_order": {"agree": 6, "disagree": 0}}, "HSE06 against r²SCAN": {"on_each_member's_sign": {"agree": 4, "disagree": 0}, "on_each_pair's_order": {"agree": 6, "disagree": 0}, "mean_difference": 0.282, "mean_absolute_difference_as_percent_of_the_mean_size": 5.6, "mean_absolute_difference_in_changes_between_members_as_percent_of_their_mean_size": 6.4}, "rev-vdW-DF2 against r²SCAN": {"on_each_member's_sign": {"agree": 4, "disagree": 0}, "on_each_pair's_order": {"agree": 6, "disagree": 0}, "mean_difference": -0.108, "mean_absolute_difference_as_percent_of_the_mean_size": 2.1, "mean_absolute_difference_in_changes_between_members_as_percent_of_their_mean_size": 7.0}}}]}